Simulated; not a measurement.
{"formula": "Mg2GeO4", "space_group": "Imma", "property": "infrared spectrum", "method": {"name": "r²SCAN, from the harmonic vibrations at Γ and the Born charges", "program": "dft", "known_error": "In our tests of r²SCAN on 200 measured infrared and Raman lines of 41 crystals, half of the frequencies were within 1.6% and nine in ten within 7%, soft ones worst, but no intensity was compared with a measurement."}, "notes": ["By symmetry, the optical modes are 5Ag + 2B1g + 4B2g + 4B3g, seen in Raman spectra alone; 8B1u + 6B2u + 6B3u, seen in infrared spectra alone; and 4Au, seen in neither.", "Only a few kinds of bond are examined in naming a mode's motion, so it may also stretch others.", "The lines are at their harmonic, transverse frequencies. Stability away from Γ wasn't calculated. Intensities are areas, averaged over directions and for a mole of the formula as it's written. A relative one has the largest as 100, and is null where symmetry forbids the line. Brackets give the direction of the field that is absorbed. Only the main shares of the kinetic energy are given.", "The remaining notes are on the crystal's structure and ground state.", "The gap in r²SCAN is typically 20 to 30% too narrow, by our tests."], "values": {"infrared_active_lines": 20, "strongest_line_cm-1": 368, "its_intensity_km_per_mol": 1132, "total_intensity_km_per_mol": 4284, "highest_polar_longitudinal_frequency_cm-1": 797, "lines": [{"frequency_cm-1": 155, "symmetry": "Au", "relative_intensity": null, "raman_active": false, "kinetic_energy": "Ge 89%"}, {"frequency_cm-1": 185, "symmetry": "B2u (∥ b)", "relative_intensity": 8, "raman_active": false, "kinetic_energy": "Ge 65%, Mg 19%, O 15%"}, {"frequency_cm-1": 208, "symmetry": "B3u (∥ a)", "relative_intensity": 0, "raman_active": false, "kinetic_energy": "Mg 68%, Ge 18%"}, {"frequency_cm-1": 226, "symmetry": "B2u (∥ b)", "relative_intensity": 6, "raman_active": false, "kinetic_energy": "Ge 57%, Mg 29%"}, {"frequency_cm-1": 258, "symmetry": "B1u (∥ c)", "relative_intensity": 1, "raman_active": false, "kinetic_energy": "Mg 45%, Ge 40%, O 15%"}, {"frequency_cm-1": 259, "symmetry": "B3u (∥ a)", "relative_intensity": 11, "raman_active": false, "kinetic_energy": "Mg 77%, O 22%"}, {"frequency_cm-1": 286, "symmetry": "Au", "relative_intensity": null, "raman_active": false, "kinetic_energy": "Mg 51%, O 39%"}, {"frequency_cm-1": 287, "symmetry": "B2g", "relative_intensity": null, "raman_active": true, "kinetic_energy": "Mg 67%, O 33%"}, {"frequency_cm-1": 293, "symmetry": "Ag", "relative_intensity": null, "raman_active": true, "kinetic_energy": "Mg 59%, O 41%"}, {"frequency_cm-1": 294, "symmetry": "B3g", "relative_intensity": null, "raman_active": true, "kinetic_energy": "Mg 68%, O 32%"}, {"frequency_cm-1": 315, "symmetry": "B1u (∥ c)", "relative_intensity": 2, "raman_active": false, "kinetic_energy": "Mg 63%, Ge 32%"}, {"frequency_cm-1": 332, "symmetry": "B1g", "relative_intensity": null, "raman_active": true, "kinetic_energy": "O 100%", "motion": "stretches Ge–O"}, {"frequency_cm-1": 336, "symmetry": "B2g", "relative_intensity": null, "raman_active": true, "kinetic_energy": "O 92%"}, {"frequency_cm-1": 368, "symmetry": "B2u (∥ b)", "relative_intensity": 100, "raman_active": false, "kinetic_energy": "O 75%, Mg 20%", "motion": "stretches Ge–O"}, {"frequency_cm-1": 370, "symmetry": "B1g", "relative_intensity": null, "raman_active": true, "kinetic_energy": "O 100%"}, {"frequency_cm-1": 375, "symmetry": "B3g", "relative_intensity": null, "raman_active": true, "kinetic_energy": "O 100%", "motion": "stretches Ge–O"}, {"frequency_cm-1": 413, "symmetry": "B3u (∥ a)", "relative_intensity": 29, "raman_active": false, "kinetic_energy": "O 53%, Mg 47%", "motion": "stretches Mg–O"}, {"frequency_cm-1": 417, "symmetry": "Au", "relative_intensity": null, "raman_active": false, "kinetic_energy": "O 61%, Mg 39%", "motion": "stretches Mg–O"}, {"frequency_cm-1": 421, "symmetry": "Ag", "relative_intensity": null, "raman_active": true, "kinetic_energy": "O 78%, Mg 22%"}, {"frequency_cm-1": 435, "symmetry": "B1u (∥ c)", "relative_intensity": 28, "raman_active": false, "kinetic_energy": "Mg 46%, Ge 32%, O 22%"}, {"frequency_cm-1": 440, "symmetry": "B3u (∥ a)", "relative_intensity": 5, "raman_active": false, "kinetic_energy": "O 45%, Mg 39%, Ge 16%"}, {"frequency_cm-1": 471, "symmetry": "B1u (∥ c)", "relative_intensity": 41, "raman_active": false, "kinetic_energy": "O 42%, Mg 38%, Ge 20%", "motion": "stretches Mg–O"}, {"frequency_cm-1": 475, "symmetry": "B2g", "relative_intensity": null, "raman_active": true, "kinetic_energy": "O 76%, Mg 24%", "motion": "stretches Mg–O"}, {"frequency_cm-1": 475, "symmetry": "B2u (∥ b)", "relative_intensity": 1, "raman_active": false, "kinetic_energy": "Mg 81%", "motion": "stretches Mg–O"}, {"frequency_cm-1": 479, "symmetry": "B3u (∥ a)", "relative_intensity": 44, "raman_active": false, "kinetic_energy": "O 54%, Mg 29%, Ge 17%", "motion": "stretches Mg–O"}, {"frequency_cm-1": 518, "symmetry": "B1u (∥ c)", "relative_intensity": 1, "raman_active": false, "kinetic_energy": "Mg 58%, Ge 24%, O 18%"}, {"frequency_cm-1": 524, "symmetry": "B2u (∥ b)", "relative_intensity": 17, "raman_active": false, "kinetic_energy": "O 71%", "motion": "stretches Mg–O and Ge–O"}, {"frequency_cm-1": 538, "symmetry": "B3g", "relative_intensity": null, "raman_active": true, "kinetic_energy": "O 74%, Mg 26%", "motion": "stretches Mg–O"}, {"frequency_cm-1": 545, "symmetry": "Ag", "relative_intensity": null, "raman_active": true, "kinetic_energy": "O 83%, Mg 17%", "motion": "stretches Mg–O"}, {"frequency_cm-1": 549, "symmetry": "Au", "relative_intensity": null, "raman_active": false, "kinetic_energy": "O 97%"}, {"frequency_cm-1": 556, "symmetry": "B3u (∥ a)", "relative_intensity": 22, "raman_active": false, "kinetic_energy": "O 77%", "motion": "stretches Mg–O"}, {"frequency_cm-1": 579, "symmetry": "B1u (∥ c)", "relative_intensity": 7, "raman_active": false, "kinetic_energy": "O 78%, Mg 20%", "motion": "stretches Mg–O"}, {"frequency_cm-1": 579, "symmetry": "B2g", "relative_intensity": null, "raman_active": true, "kinetic_energy": "O 99%", "motion": "stretches Mg–O"}, {"frequency_cm-1": 608, "symmetry": "B1u (∥ c)", "relative_intensity": 27, "raman_active": false, "kinetic_energy": "O 91%", "motion": "stretches Ge–O"}, {"frequency_cm-1": 612, "symmetry": "Ag", "relative_intensity": null, "raman_active": true, "kinetic_energy": "O 98%", "motion": "stretches Mg–O"}, {"frequency_cm-1": 658, "symmetry": "B2u (∥ b)", "relative_intensity": 11, "raman_active": false, "kinetic_energy": "O 81%", "motion": "stretches Mg–O and Ge–O"}, {"frequency_cm-1": 668, "symmetry": "B3g", "relative_intensity": null, "raman_active": true, "kinetic_energy": "O 94%", "motion": "stretches Ge–O and Mg–O"}, {"frequency_cm-1": 699, "symmetry": "B1u (∥ c)", "relative_intensity": 15, "raman_active": false, "kinetic_energy": "O 95%", "motion": "stretches Mg–O and Ge–O"}, {"frequency_cm-1": 713, "symmetry": "Ag", "relative_intensity": null, "raman_active": true, "kinetic_energy": "O 99%", "motion": "stretches Mg–O and Ge–O"}]}, "structure": {"cell": {"a": 5.891, "b": 5.871, "c": 8.355}, "sites": [["Mg", "4c", 0.25, 0.25, 0.25], ["Mg", "4e", 0, 0.25, 0.6396], ["Ge", "4a", 0, 0, 0], ["O", "8h", 0, 0.0141, 0.2208], ["O", "8i", 0.2221, 0.25, 0.0007]], "relaxed_in": "r²SCAN", "starting_structure": "a guess, made by putting other elements into another crystal's structure, and relaxing or resizing it with learned potentials"}, "ground_state": {"method": "r²SCAN", "program": "dft", "energy_above_hull_meV_per_atom": 52, "magnetic_order": "none"}, "notes_on_the_results": {"notes": ["The Born charges, as means over directions and each element's atoms, are 2.01 for Mg, 3.63 for Ge and −1.91 for O. A line's dipole needn't follow from the mean Born charges, since their principal values run from 1.40 to 2.48 for Mg, from 2.87 to 4.58 for Ge and from −2.34 to −1.54 for O.", "The remaining notes are on the crystal's structure and ground state.", "The crystal lies 52 meV per atom above another structure of this formula, a measured one (COD 9010486) in space group Fd-3m."]}, "run_times": {"this_property": ["r²SCAN DFPT Γ-point phonons, permittivity and Born charges with their ground state (14 atoms, 72 k-points, further k-points of its own for the field's response): 20 s on 16 vCPUs (AMD EPYC)."]}}